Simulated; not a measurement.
{"formula": "Sc5ZrN4", "space_group": "C2/m", "property": "relaxed structure and formation energy", "method": {"name": "r²SCAN", "program": "dft", "known_error": "On compounds other than oxides and halides in our tests, it missed measured formation enthalpies by 0.06 eV per atom and volumes by 1.6% on average. Its competing phases and elements may have used one too. Put on one zero, their energies agreed within 0.13 meV per atom in nine of ten, but about one magnetic run in fifty ended in another state."}, "notes": ["A learned potential took the relaxation's first steps, and DFT finished it. No distortion of lower symmetry was looked for, except any that an order of spins or orbitals brings, so the crystal may be unstable against one.", "The hull is built from a list of measured and predicted phases of these elements, in the same method. Most of those were relaxed by a learned potential and then loosely by DFT, which in a few left the potential's cell as it was.", "In our tests the cohesive energies of 22 transition metals missed by 0.4 eV per atom on average, and a compound carries its elements' errors in proportion.", "The states at the Fermi level are averaged over about 0.1 eV.", "A label such as Sc1 counts that element's sites, in the structure's order.", "The formation energy is relative to hcp Sc (ferromagnetic in r²SCAN, unlike the real metal; the moments lower it by about 40 meV per atom), ω-Zr (lower in r²SCAN than its usual form) and N₂ molecules.", "Our list of phases has no other structure of this formula, so none was compared."], "values": {"formation_energy_eV_per_atom": -1.705, "energy_above_hull_meV_per_atom": 58, "cohesive_energy_eV_per_atom": 6.2, "band_gap_eV": 0.0, "states_at_fermi_level_per_eV_per_atom": 0.31, "unenhanced_sommerfeld_coefficient_mJ_per_K2_per_mol_of_atoms": 0.74, "density_g_per_cm3": 4.37, "volume_Å3_per_atom": 14.13, "magnetic_order": "none", "dimensions_of_bonding": 3, "is_polar": false, "nearest_neighbours_Å": {"Sc–N": 2.2, "Zr–N": 2.29}, "neighbours": {"Sc1": "4 N at 2.27 Å, 10 Sc (2 at 3.21, 4 at 3.23 and 4 at 3.27 Å) and 2 Zr at 3.24 Å", "Sc2": "4 N (2 at 2.22, 1 at 2.24 and 1 at 2.27 Å), 10 Sc at 3.03 to 3.45 Å and 2 Zr at 3.16 Å", "Sc3": "3 N (2 at 2.20 and 1 at 2.21 Å), 10 Sc at 3.03 to 3.45 Å and 2 Zr at 3.12 Å", "Zr": "6 N (2 at 2.29 and 4 at 2.30 Å), 10 Sc (4 at 3.12, 4 at 3.16 and 2 at 3.24 Å) and 2 Zr at 3.21 Å [ZrN₆ octahedron]", "N1": "5 Sc (2 at 2.20, 2 at 2.22 and 1 at 2.24 Å) and 1 Zr at 2.29 Å", "N2": "4 Sc (1 at 2.21 and 3 at 2.27 Å) and 2 Zr at 2.30 Å"}, "lowest_mixture_of_other_formulas": [{"formula": "Sc6N5", "space_group": "C2/m", "share_of_atoms": 0.88, "formation_energy_eV_per_atom": -2.002, "structure_is_from": "Alexandria"}, {"formula": "ScZr8", "space_group": "P6/mmm", "share_of_atoms": 0.113, "formation_energy_eV_per_atom": -0.02, "structure_is_by_analogy": true}, {"formula": "Sc", "share_of_atoms": 0.007}], "energy_above_that_mixture_meV_per_atom": 58}, "structure": {"cell": {"a": 13.951, "b": 3.214, "c": 6.481, "beta": 103.47}, "sites": [["Sc", "2a", 0, 0, 0], ["Sc", "4i", 0.3332, 0, 0.6497], ["Sc", "4i", 0.3372, 0, 0.1848], ["Zr", "2c", 0, 0, 0.5], ["N", "4i", 0.1686, 0, 0.5874], ["N", "4i", 0.4996, 0, 0.2467]], "relaxed_in": "r²SCAN", "before_relaxation": {"source": "a calculated one from the Alexandria database", "space_group": "C2/m", "cell": {"a": 14.018, "b": 3.224, "c": 6.512, "beta": 103.54}, "sites": [["Sc", "2a", 0, 0, 0], ["Sc", "4i", 0.3334, 0, 0.6498], ["Sc", "4i", 0.3373, 0, 0.1842], ["Zr", "2c", 0, 0, 0.5], ["N", "4i", 0.1692, 0, 0.5884], ["N", "4i", 0.4995, 0, 0.2449]]}}, "notes_on_the_results": {"notes": ["No lower state came from starting with parallel spins."]}, "run_times": {"relaxation_and_ground_state": ["The learned potential PET-MAD, first guess at the structure, which DFT may not use (10 atoms): 15 s on 4 vCPUs (Intel Xeon).", "r²SCAN single point, 2 runs (10 atoms): 10 s (270 k-points, light settings) and 14 s (80 k-points, spin-polarised) on 4 vCPUs (AMD EPYC).", "r²SCAN single point, 3 runs (10 atoms): from 7 s (600 k-points) to 13 s (270 k-points, spin-polarised, light settings) on 16 vCPUs (AMD EPYC), summing to 29 s.", "r²SCAN relaxation, 2 runs (10 atoms): 10 s (288 k-points, 5 steps) and 14 s (600 k-points, 4 steps) on 16 vCPUs (AMD EPYC).", "r²SCAN single point with band energies (10 atoms, 288 k-points, bands at 404 k-points): 11 s on 16 vCPUs (AMD EPYC).", "Together these used 20 vCPU-minutes."]}}